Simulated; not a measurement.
{"formula": "Li3CeU2S6", "space_group": "C2/m", "property": "magnetic ground state among collinear orders", "method": {"name": "r²SCAN", "program": "dft", "known_error": "On compounds of Ce, Yb and the actinides in our tests, it told rightly whether a magnet has a net moment or is an antiferromagnet in 29 of 41, and gave moments to 30 of 43 that have no magnetic order. Its competing phases and elements may have used any of our builds. Put on one zero, their energies agreed within 0.13 meV per atom in nine of ten, but about one magnetic run in fifty ended in another state."}, "notes": ["The moments are spins alone, and a site's is that within a sphere whose radius is about 0.4 of its atom's shortest bond.", "The values with spin–orbit coupling rest on a further run, with no atom moved and the spins started along c. All the others leave it out. A small change in Ce's spin doesn't show that the coupling matters little.", "The polarisation is averaged over about 0.1 eV.", "r²SCAN leaves the 4f electron of trivalent Ce at the Fermi level, which can make an insulator a metal. A partly filled 4f shell has several states in r²SCAN, and a calculation can end in one that is up to 0.1 eV per atom above the lowest.", "A partly filled 5f shell has several states in r²SCAN, and a calculation can end in one that is up to 0.1 eV per atom above the lowest, with another gap and another ranking of the magnetic orders.", "The moments on uranium are the spins alone, without the orbital moment, which opposes the spin and is usually as large or larger. The real moments on uranium, and their order, may be quite different, or they may vanish.", "r²SCAN can give a metal moments that are too large, or that the real one lacks, and can choose the wrong order.", "The moment on Ce is the spin alone, without the orbital moment, which opposes the spin and is usually larger."], "caution": "Some of these results are doubtful; see the notes after them.", "values": {"magnetic_order": "ferromagnetic", "kind_of_order_is_decided_in_this_method": false, "net_moment_μB_per_formula_unit": 7.0, "magnetisation_T": 0.31, "site_moments_μB": {"Ce": 1.08, "U": 2.47}, "spin_polarisation_at_fermi_level_percent": 100, "whole_band_gap_of_the_insulating_spin_eV": 2.89, "with_spin_orbit": {"sizes_of_spin_moments_μB": {"Ce": 1.07, "U": 2.32}, "net_spin_moment_μB_per_formula_unit": 6.77}, "without_it_on_the_same_k_points": {"sizes_of_spin_moments_μB": {"Ce": 1.07, "U": 2.47}, "net_spin_moment_μB_per_formula_unit": 7.0}, "list_of_orders": [{"order": "spins opposed in none of the U–U pairs at 4.00 Å, none at 4.02 Å and all at 6.66 Å", "energy_meV_per_magnetic_atom": -18.8}, {"order": "parallel spins", "energy_meV_per_magnetic_atom": 0}, {"order": "spins opposed in all of the U–U pairs at 4.00 Å, none at 4.02 Å and none at 6.66 Å", "energy_meV_per_magnetic_atom": 7.2}, {"order": "spins opposed in all of the U–U pairs at 4.00 Å, none at 4.02 Å and all at 6.66 Å", "energy_meV_per_magnetic_atom": 12.8}, {"order": "Ce opposed to U", "energy_meV_per_magnetic_atom": 25}]}, "structure": {"cell": {"a": 6.936, "b": 12.059, "c": 6.662, "beta": 110.24}, "sites": [["Li", "2a", 0, 0, 0], ["Li", "4g", 0, 0.3296, 0], ["Ce", "2d", 0, 0.5, 0.5], ["U", "4h", 0, 0.1664, 0.5], ["S", "4i", 0.246, 0, 0.7583], ["S", "8j", 0.2451, 0.1699, 0.2436]], "relaxed_in": "r²SCAN", "starting_structure": "a calculated one from the Alexandria database"}, "ground_state": {"method": "r²SCAN", "program": "dft", "energy_above_hull_meV_per_atom": 52}, "notes_on_the_results": {"notes": ["By their coarse meshes of k-points, the list's energies can be several meV off.", "The magnetic order is undecided, since the lowest states are too close to rank with confidence. One of them has opposed spins and no net moment, and the values are for another.", "This is the lowest state found from 17 collinear starts. The list's distances and energies, per Ce or U atom, are from rougher runs with fewer k-points, on the structure relaxed from parallel spins. With the two compared states relaxed and with the full k-points, the best other state lies 1.1 meV per Ce or U atom higher. The list leaves out further states, from +16.6 up.", "It is a half-metal, with its gap in the minority spin. r²SCAN puts the filled 5f levels of uranium too high and the empty ones too low, which can close a gap, and then makes its magnetic order and spin polarisation unreliable.", "Spin–orbit coupling takes the ground state's density of states at the Fermi level from 0.12 to 0.17 per eV per atom."]}}